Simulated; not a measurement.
{"formula": "Cu2Mn3O8", "space_group": "C2/m", "property": "magnetic ground state among collinear orders", "method": {"name": "r²SCAN+U (U = 1.7 eV on Mn)", "program": "dft", "known_error": "On oxides and halides with a U in our tests, it told rightly whether a magnet has a net moment or is an antiferromagnet in 158 of 184, missed measured ordered moments by 0.3 μB on average, and gave an order to 10 of 11 that really have none. Its competing phases and elements may have used any of our builds. Put on one zero, their energies agreed within 0.13 meV per atom in nine of ten, but about one magnetic run in fifty ended in another state."}, "notes": ["The moments are spins alone, and a site's is that within a sphere whose radius is about 0.4 of its atom's shortest bond.", "A label such as Mn1 counts that element's sites, in the structure's order.", "r²SCAN binds monovalent Cu in oxides too weakly against divalent Cu and the metal, by about 0.1 eV for each Cu atom in our test against measurement. So it makes Cu₂O unstable against CuO and Cu, though the real one is stable."], "caution": "Some of these results are doubtful; see the notes after them.", "structure": {"cell": {"a": 12.413, "b": 5.632, "c": 4.925, "beta": 130.5}, "sites": [["Cu", "4i", 0.2812, 0, 0.6301], ["Mn", "2a", 0, 0, 0], ["Mn", "4h", 0, 0.2581, 0.5], ["O", "4i", 0.1008, 0, 0.8397], ["O", "4i", 0.3962, 0, 0.1791], ["O", "8j", 0.1183, 0.229, 0.3731]], "relaxed_in": "r²SCAN+U (U = 1.7 eV on Mn)", "starting_structure": "a calculated one from the Alexandria database"}, "values": {"magnetic_order": "ferrimagnetic", "kind_of_order_is_decided_in_this_method": true, "net_moment_μB_per_formula_unit": 7.0, "magnetisation_T": 0.62, "site_moments_μB": {"Cu": -0.69, "Mn1": 2.63, "Mn2": 2.58, "O3": -0.18}, "list_of_orders": [{"order": "parallel spins on Mn1 and Mn2 with Cu opposed", "energy_meV_per_magnetic_atom": 0}, {"order": "spins opposed in all of the Mn2–Mn2 pairs at 2.72 Å, none of the Mn1–Mn2 pairs at 2.86 Å and half of the Mn2–Mn2 pairs at 4.80 Å", "energy_meV_per_magnetic_atom": 4.3}, {"order": "spins opposed in none of the Mn2–Mn2 pairs at 2.72 Å, half of the Mn1–Mn2 pairs at 2.86 Å and half of the Mn2–Mn2 pairs at 4.80 Å", "energy_meV_per_magnetic_atom": 13.0}]}, "ground_state": {"method": "r²SCAN+U", "program": "dft", "energy_above_hull_meV_per_atom": 13}, "notes_on_the_results": {"notes": ["By their coarse meshes of k-points, the list's energies can be several meV off.", "The crystal's relaxation moved far from the starting structure.", "Spins are parallel out to 2.72 Å, and opposed in all of the Cu–Mn1 pairs at 2.78 Å and in none of the Mn1–Mn2 pairs at 2.86 Å.", "This is the lowest state found from 53 collinear starts. The list's distances and energies, per Cu or Mn atom, are from rougher runs with fewer k-points, on one structure close to the final one. The list leaves out further states, from +15.8 up.", "The electrons with a U may settle in several states, and this is the lowest that a search found in this cell.", "The crystal has moments on Cu, which has no U, and in our tests on such compounds so narrow a gap in r²SCAN+U was typically a seventh of HSE06's."]}}